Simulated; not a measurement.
{"formula": "ZnTa2O6", "space_group": "Imm2", "property": "Raman spectrum", "method": {"name": "harmonic modes at Γ, from force constants, Born charges and Raman tensors by perturbation theory in r²SCAN, with Placzek's formula for a powder's areas at 532 nm and 300 K, off resonance", "program": "The DFT code, with our own scripts for the modes, their symmetries and their areas", "known_error": "In our tests on 40 insulators, half of 110 measured Raman lines were met within 1.4%, and nine in ten within 7%; the line of largest area was the one that is measured strongest in 8 of 10 crystals (whose spectra we took from memory), and no efficiency was set against a measured one."}, "notes": ["Strongest means of largest area. Widths aren't calculated, and a narrow line may stand taller.", "Only a few kinds of bond are examined in naming a mode's motion, so it may also stretch others.", "Stability away from Γ wasn't calculated.", "The values leave out spin–orbit coupling.", "The remaining notes are on the crystal's structure and ground state.", "In a wide-gap oxide of Ti, V, Nb, Ta, Mo or W, the gap in r²SCAN is typically 0 to 15% below the measured edge of absorption, by our tests."], "caution": "Some of these results are doubtful; see the notes after them.", "values": {"lines_allowed_by_symmetry": 24, "strongest_line_cm-1": 287, "strongest_line_percent_of_area": 14, "strongest_line_efficiency_1e-9_per_cm_per_sr": 160, "total_efficiency_1e-9_per_cm_per_sr": 1100, "lines": [{"frequency_cm-1": 81, "symmetry": "B2", "area_percent_of_strongest": 32, "kinetic_energy_and_motion": "Ta 54%, O 34%"}, {"frequency_cm-1": 83, "symmetry": "A2", "area_percent_of_strongest": 47, "kinetic_energy_and_motion": "O 100%"}, {"frequency_cm-1": 131, "symmetry": "B1", "area_percent_of_strongest": 35, "kinetic_energy_and_motion": "Zn 59%, O 41%"}, {"frequency_cm-1": 145, "symmetry": "B1", "area_percent_of_strongest": 40, "kinetic_energy_and_motion": "O 47%, Ta 28%, Zn 25%"}, {"frequency_cm-1": 167, "symmetry": "A1", "area_percent_of_strongest": 87, "kinetic_energy_and_motion": "Ta 63%, Zn 21%, O 16%"}, {"frequency_cm-1": 181, "symmetry": "B2", "area_percent_of_strongest": 6, "kinetic_energy_and_motion": "Zn 71%, O 28%; stretches Zn–O"}, {"frequency_cm-1": 220, "symmetry": "A1", "area_percent_of_strongest": 7, "kinetic_energy_and_motion": "Zn 51%, Ta 34%, O 15%"}, {"frequency_cm-1": 228, "symmetry": "A2", "area_percent_of_strongest": "<1", "kinetic_energy_and_motion": "Ta 63%, O 37%"}, {"frequency_cm-1": 272, "symmetry": "B1", "area_percent_of_strongest": 11, "kinetic_energy_and_motion": "O 98%"}, {"frequency_cm-1": 279, "symmetry": "B2", "area_percent_of_strongest": 11, "kinetic_energy_and_motion": "Ta 75%, O 21%"}, {"frequency_cm-1": 284, "symmetry": "B1", "area_percent_of_strongest": 20, "kinetic_energy_and_motion": "O 96%"}, {"frequency_cm-1": 287, "symmetry": "A1", "area_percent_of_strongest": 100, "kinetic_energy_and_motion": "O 85%"}, {"frequency_cm-1": 288, "symmetry": "A2", "area_percent_of_strongest": 35, "kinetic_energy_and_motion": "O 64%, Ta 36%"}, {"frequency_cm-1": 362, "symmetry": "A1", "area_percent_of_strongest": 17, "kinetic_energy_and_motion": "O 71%, Ta 28%"}, {"frequency_cm-1": 432, "symmetry": "B2", "area_percent_of_strongest": 8, "kinetic_energy_and_motion": "O 100%"}, {"frequency_cm-1": 457, "symmetry": "B1", "area_percent_of_strongest": 2, "kinetic_energy_and_motion": "O 99%"}, {"frequency_cm-1": 482, "symmetry": "A1", "area_percent_of_strongest": 7, "kinetic_energy_and_motion": "O 98%; stretches Zn–O"}, {"frequency_cm-1": 502, "symmetry": "A1", "area_percent_of_strongest": 26, "kinetic_energy_and_motion": "O 98%"}, {"frequency_cm-1": 503, "symmetry": "B2", "area_percent_of_strongest": 24, "kinetic_energy_and_motion": "O 99%; stretches Ta–O"}, {"frequency_cm-1": 548, "symmetry": "B1", "area_percent_of_strongest": 4, "kinetic_energy_and_motion": "O 100%; stretches Ta–O"}, {"frequency_cm-1": 627, "symmetry": "A1", "area_percent_of_strongest": 86, "kinetic_energy_and_motion": "O 99%; stretches Ta–O"}, {"frequency_cm-1": 632, "symmetry": "A2", "area_percent_of_strongest": 29, "kinetic_energy_and_motion": "O 98%; stretches Ta–O"}, {"frequency_cm-1": 639, "symmetry": "B2", "area_percent_of_strongest": 65, "kinetic_energy_and_motion": "O 100%; stretches Ta–O"}, {"frequency_cm-1": 935, "symmetry": "B2", "area_percent_of_strongest": 1, "kinetic_energy_and_motion": "O 100%; stretches Ta–O"}], "optical_modes_by_where_symmetry_allows_them": {"Raman": "4A2", "Raman and infrared": "7A1 + 6B1 + 7B2"}, "mean_electronic_permittivity": 5.1}, "structure": {"cell": {"a": 5.625, "b": 7.483, "c": 5.152}, "sites": [["Zn", "2a", 0, 0, 0], ["Ta", "4d", 0, 0.2562, 0.468], ["O", "2a", 0, 0, 0.6196], ["O", "2b", 0, 0.5, 0.352], ["O", "8e", 0.2277, 0.1842, 0.1815]], "relaxed_in": "r²SCAN", "starting_structure": "a calculated one from the Alexandria database"}, "ground_state": {"method": "r²SCAN", "program": "dft", "energy_above_hull_meV_per_atom": 47, "magnetic_order": "none"}, "notes_on_the_results": {"notes": ["The line at 167 cm⁻¹ is 87% as strong as the strongest, so a small error could make them change places.", "A spectrum might not resolve the strongest and the line at 288.5 cm⁻¹. As one line, they would have an efficiency of 211 × 10⁻⁹ per cm and steradian, but only vibrations that symmetry makes equal count as one line here.", "In the vibration at 287 cm⁻¹, with the largest move of an atom taken as 0.1 Å, the first-order changes of length include −0.03 to +0.03 Å for Ta–O (1.92 to 2.07 Å long, and changing most at 2.03) and −0.05 to +0.06 Å for Zn–O (1.96 to 2.10 Å long).", "For the three strongest lines, the sites with at least 15% of the kinetic energy are: O3 (83%) in the A1 line at 287 cm⁻¹; Ta (63%) and Zn (21%) in the A1 line at 167 cm⁻¹; O3 (93%) in the A1 line at 627 cm⁻¹. An element's sites are numbered in the structure's order.", "Polar modes are given at their transverse frequencies, with only the Raman area that is scattered within about 15 cm⁻¹ of those. Their longitudinal and oblique waves scatter at other frequencies, up to 953 cm⁻¹, and are left out of the lines, the total and the shares.", "The remaining notes are on the crystal's structure and ground state.", "The crystal lies 47 meV per atom above another structure of this formula, a measured one (COD 2002311) in space group Pbcn."]}, "run_times": {"this_property": ["r²SCAN DFPT Γ-point phonons, permittivity and Born charges with their ground state (9 atoms, 75 k-points, further k-points of its own for the field's response): 25 s on 16 vCPUs (Intel Xeon).", "r²SCAN DFPT Γ-point phonons with their ground state (9 atoms, 7×7×7 k-mesh): 43 s on 16 vCPUs (Intel Xeon).", "r²SCAN DFPT Raman tensors and χ⁽²⁾ with their ground state (9 atoms, 3×3×3 k-mesh, 6×6×6 k-mesh for the density and further k-points of its own for the field's response): 80 s on 16 vCPUs (Intel Xeon).", "Together these used 39 vCPU-minutes."]}}